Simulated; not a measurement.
{"formula": "Ag2Sc2SnS6", "space_group": "C2/m", "property": "electronic permittivity and Born charges", "method": {"name": "HSE06 perturbation theory, with the ions held, on the structure from r²SCAN", "program": "dft", "known_error": "In our tests of HSE06 on 19 crystals without moments, the electronic permittivity was typically 2% from the measured one, and at worst 35% too low."}, "notes": ["The indices and the reflectance, at normal incidence, hold well below the gap and above the vibrations, and the polarisability is by Clausius and Mossotti's relation. A single permittivity is a mean over directions, and the single index and the reflectance follow from the mean electronic permittivity. The principal indices are listed lowest first, and the birefringence is their spread.", "Tensors have x along a and y in the plane of a and b, and a Born tensor is that of the atom at its site's listed position, with a row for each direction of the field. An element's sites are numbered in the structure's order.", "The structure's stability wasn't tested in HSE06.", "The values leave out spin–orbit coupling.", "The remaining notes are on the crystal's structure and ground state.", "r²SCAN puts Cu's and Ag's filled d levels too high, so such a compound's gap is typically 0.6 to 1.1 eV too narrow, and can close."], "caution": "Some of these results are doubtful; see the notes after them.", "structure": {"cell": {"a": 6.446, "b": 11.225, "c": 6.67, "beta": 102.64}, "sites": [["Ag", "4g", 0, 0.1522, 0], ["Sc", "4h", 0, 0.3336, 0.5], ["Sn", "2c", 0, 0, 0.5], ["S", "4i", 0.2766, 0, 0.2798], ["S", "8j", 0.2142, 0.1662, 0.7221]], "relaxed_in": "r²SCAN", "starting_structure": "a calculated one from the Alexandria database"}, "values": {"electronic_permittivity": 6.91, "refractive_index": 2.63, "principal_refractive_indices": [2.509, 2.684, 2.687], "birefringence": 0.178, "reflectance_below_the_gap": 0.201, "electronic_polarisability_Å3_per_formula_unit": 37.3, "electronic_permittivity_tensor": [[7.2, 0, 0.04], [0, 7.22, 0], [0.04, 0, 6.29]], "born_charges_e": [{"site": "Ag", "mean": 1.32, "tensor": [[1.2, 0, 0.03], [0, 1.11, 0], [0.19, 0, 1.66]]}, {"site": "Sc", "mean": 3.72, "tensor": [[4.7, 0, -0.08], [0, 4.31, 0], [-0.06, 0, 2.16]]}, {"site": "Sn", "mean": 4.15, "tensor": [[4.22, 0, 0.13], [0, 5.33, 0], [0.17, 0, 2.89]]}, {"site": "S1", "mean": -2.45, "tensor": [[-2.58, 0, -0.5], [0, -2.93, 0], [-0.33, 0, -1.85]]}, {"site": "S2", "mean": -2.33, "tensor": [[-2.72, -0.1, 0.24], [0, -2.58, -0.02], [0.06, -0.14, -1.71]]}]}, "ground_state": {"method": "r²SCAN", "program": "dft", "energy_above_hull_meV_per_atom": 34, "magnetic_order": "none"}, "notes_on_the_results": {"notes": ["Where the gap without exact exchange is narrow or closed, as it is here, HSE06's electronic permittivity can be far off."]}, "run_times": {"this_property": ["HSE06 single point (11 atoms, 36 k-points): 22 s on 16 vCPUs (Intel Xeon).", "HSE06 DFPT permittivity and Born charges with their ground state (11 atoms, 36 k-points, further k-points of its own for the field's response): 4.2 min on 16 vCPUs (Intel Xeon).", "Together these used 72 vCPU-minutes."]}}